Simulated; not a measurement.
{"formula": "K2UZrS4", "space_group": "P2/m", "property": "electric field gradients and quadrupole couplings", "method": {"name": "r²SCAN", "program": "dft", "known_error": "In our tests on 74 crystals, none a known magnet or with a U, 83 quadrupole couplings lay typically 10% from the measured ones, but small ones can be far off, and in four salts with nearly degenerate d orbitals Fe's Mössbauer splittings were mostly 1.6 to 3 times too large."}, "notes": ["The gradients are for atoms at rest. Vzz is the tensor's principal value of largest size. A coupling is the size of eQVzz/h, for the isotope's tabulated quadrupole moment Q (Stone, IAEA, INDC(NDS)-0833, 2021). A site's number counts its element's sites in the structure's order.", "Spin–orbit coupling is left out, which can move the gradients at and beside U. In our tests it moved some heavy elements' by next to nothing, and Bi's in Bi₂Se₃ by over half.", "The gradients are those of the magnetic state, whose order, uneven filling of the orbitals or slight distortion can give a site a gradient or an asymmetry that the structure's symmetry forbids. Where it makes a site's atoms differ, the largest is given. An NQR line leaves out the hyperfine field of that order, which would split it.", "The remaining notes are on the crystal's structure and ground state.", "A partly filled 5f shell has several states in r²SCAN, and a calculation can end in one that is up to 0.1 eV per atom above the lowest, with another gap and another ranking of the magnetic orders. In our tests, r²SCAN's volumes for metals with moments on uranium ran from 4% too small to 7% too large.", "DFT can miss strong correlation in the 5f bands of uranium, so the real states at the Fermi level may be quite different.", "r²SCAN can give a metal moments that are too large, or that the real one lacks, and can choose the wrong order."], "caution": "Some of these results are doubtful; see the notes after them.", "structure": {"cell": {"a": 6.775, "b": 3.901, "c": 7.761, "beta": 106.75}, "sites": [["K", "1a", 0, 0, 0], ["K", "1e", 0.5, 0.5, 0], ["U", "1f", 0, 0.5, 0.5], ["Zr", "1g", 0.5, 0, 0.5], ["S", "2m", 0.2518, 0, 0.709], ["S", "2n", 0.2804, 0.5, 0.2989]], "relaxed_in": "r²SCAN", "starting_structure": "a calculated one from the Alexandria database"}, "values": {"sites": {"K1": {"Vzz_1e21_V_per_m2": -1.98, "asymmetry": 0.31, "Vzz_axis": "at 45° to its shortest bond (to S)", "isotope": "39K", "quadrupole_coupling_size_MHz": 2.89, "highest_NQR_line_MHz": 1.47}, "K2": {"Vzz_1e21_V_per_m2": -2.53, "asymmetry": 0.26, "Vzz_axis": "at 46° to its shortest bond (to S)", "isotope": "39K", "quadrupole_coupling_size_MHz": 3.68, "highest_NQR_line_MHz": 1.86}, "U": {"Vzz_1e21_V_per_m2": null}, "Zr": {"Vzz_1e21_V_per_m2": -1.74, "asymmetry": 0.79, "isotope": "91Zr", "quadrupole_coupling_size_MHz": 7.39, "highest_NQR_line_MHz": 2.02}, "S1": {"Vzz_1e21_V_per_m2": 2.55, "asymmetry": 0.11, "isotope": "33S", "quadrupole_coupling_size_MHz": 4.27, "highest_NQR_line_MHz": 2.14}, "S2": {"Vzz_1e21_V_per_m2": -2.62, "asymmetry": 0.39, "isotope": "33S", "quadrupole_coupling_size_MHz": 4.4, "highest_NQR_line_MHz": 2.26}}}, "ground_state": {"method": "r²SCAN", "program": "dft", "energy_above_hull_meV_per_atom": 29, "magnetic_order": "antiferromagnetic"}, "notes_on_the_results": {"notes": ["In 10²¹ V/m², Vzz comes out as +8.22 (asymmetry 0.60) at U. That isn't given as a value, since the f shell may be partly filled, and this calculation can't be relied on for which of its orbitals are filled.", "At Zr, S1 and S2, a coarser mesh of k-points may change the gradient by up to a quarter, or by 0.04 × 10²¹ V/m² where it is small.", "The remaining notes are on the crystal's structure and ground state.", "The ground state's moments on uranium are the spins alone, without the orbital moments that spin–orbit coupling brings. The real moments on uranium, and their order, may be quite different, and in many such metals they vanish."]}, "run_times": {"this_property": ["r²SCAN single point with electric field gradients, 2 runs (16 atoms, spin-polarised): 59 s (240 k-points) and 69 s (448 k-points) on 16 vCPUs."]}}